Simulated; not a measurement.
{"formula": "LiPaS3", "space_group": "C2/m", "property": "Bader charges", "method": {"name": "r²SCAN+rVV10, with Bader's analysis of the density", "program": "our DFT code", "known_error": "In our tests on over 100 crystals, our DFT code's and VASP's mean charges of an element differed by 0.01 e in the median, and by about 0.3 e at most, in perchlorates, where our DFT code's match a calculation with all the electrons."}, "notes": ["A Bader charge is not an oxidation state: in a salt it's usually smaller, and in an alloy it also counts how the atoms share the space.", "Our own script averages the atoms' charges, and gives any maximum of the density on a bond between two like atoms of a non-metal or metalloid to those atoms.", "The values leave out spin–orbit coupling.", "The remaining notes are on the crystal's structure and ground state.", "Few compounds of Pa have been made, so a missing competing phase is likelier than usual.", "The gap in r²SCAN+rVV10 is typically 20 to 30% too narrow, by our tests.", "With spin–orbit coupling a gap in r²SCAN+rVV10 is usually too narrow, so it needn't be nearer the real one than the gap without."], "structure": {"cell": {"a": 6.739, "b": 12.101, "c": 6.301, "beta": 109.51}, "sites": [["Li", "4g", 0, 0.1563, 0], ["Pa", "4h", 0, 0.3376, 0.5], ["S", "4i", 0.2716, 0, 0.2572], ["S", "8j", 0.2431, 0.3119, 0.2518]], "relaxed_in": "r²SCAN+rVV10", "starting_structure": "a calculated one from the Alexandria database"}, "values": {"mean_charges_e": {"Li": 0.91, "Pa": 2.35, "S": -1.09}, "mean_basin_volumes_Å3": {"Li": 4.0, "Pa": 18.5, "S": 32.7}}, "ground_state": {"method": "r²SCAN+rVV10", "program": "our DFT code", "energy_above_hull_meV_per_atom": 44, "magnetic_order": "none"}, "run_times": {"this_property": ["Our DFT code, r²SCAN+rVV10 single point with Bader charges (10 atoms, 180 k-points): 22 s on 16 vCPUs (Intel Xeon)."]}}